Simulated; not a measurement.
{"formula": "MgRhIrGe", "space_group": "F-43m", "property": "Mössbauer parameters", "of": {"nucleus": "193Ir"}, "method": {"name": "r²SCAN", "program": "dft", "known_error": "In our tests its isomer shifts missed 7 measured ones by 0.12 mm/s on average, of a range of 2.5, but none was in an alloy."}, "notes": ["The parameters are for atoms at rest. They are calculated with harder PAW data than usual. Velocities are for the γ ray of 73 keV.", "The isomer shift is against Ir metal, from the density at the nucleus by a straight line that is fitted to the measured shifts of 7 sites. So few sites make the known error itself unsure, and five of them are complex ions, which we calculated in salts of our own choice.", "The values leave out spin–orbit coupling."], "structure": {"cell": {"a": 6.069}, "sites": [["Mg", "4a", 0, 0, 0], ["Rh", "4c", 0.25, 0.25, 0.25], ["Ir", "4d", 0.75, 0.75, 0.75], ["Ge", "4b", 0.5, 0.5, 0.5]], "relaxed_in": "r²SCAN", "starting_structure": "a calculated one from the Alexandria database"}, "values": {"sites": {"Ir": {"isomer_shift_mm_per_s": -0.96, "quadrupole_splitting_mm_per_s": 0}}}, "ground_state": {"method": "r²SCAN", "program": "dft", "energy_above_hull_meV_per_atom": 37, "magnetic_order": "none"}, "notes_on_the_results": {"notes": ["By Löwdin's projections, Ir's d orbitals hold 8.38 electrons. These counts move charge from anions to cations, so they compare only between sites with like neighbours, and to about 0.03 electron."]}, "run_times": {"this_property": ["r²SCAN single point with electric field gradients, 2 runs (4 atoms, 800 eV cutoff): 42 s (19×19×19 k-mesh) and 2.2 min (26×26×26 k-mesh) on 4 vCPUs.", "r²SCAN single point (4 atoms, 16×16×16 k-mesh): 13 s on 4 vCPUs (AMD EPYC).", "Together these used 12 vCPU-minutes."]}}